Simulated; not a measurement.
{"film": "amorphous In–Zn oxide (In:Zn = 1:1)", "defect": "one added H", "method": "Plane-wave PAW DFT in VASP 6.6.1, with the potentials In_d, Ga_d_GW, Zn, O and H, at 450 eV, in a periodic amorphous cell of about 72 metal atoms, made self-consistent at the one k-point (¼, ¼, ¼). Each run begins with a rough one in PBEsol, which in a charged cell gives a BRMIX warning, as it starts from neutral atoms. Every run is a single point at a structure that r²SCAN relaxed in our DFT code, in a cell that a learned potential had quenched. A defect's structure is a minimum from a search about one site. It needn't be the lowest there, nor its charge the stable one. The cell has one defect for about 100 O, and a uniform background cancels any charge. Its O are matched to the perfect film's by the least movement, which also names any vacant site, and a distance from the defect is from the nearest of that site and its H. r²SCAN and LAK are meta-GGAs, and HSE06 is a screened hybrid. A quadrupole coupling, as NMR sees it, is C_Q = eQV_zz/h, where V_zz is the largest principal value in size of the electric field gradient at the nucleus, with the atoms at rest and no spin. η is that tensor's asymmetry, from 0 to 1, and near 1 the sign of C_Q means little. Q is 2.85783 for ²H, −25.58 for ¹⁷O, 772 for ¹¹⁵In, 107 for ⁷¹Ga and 122 for ⁶⁷Zn, in mb (Pyykkö, Mol. Phys. 116, 1328, 2018), the last good to 8%. The cores are frozen, so their polarisation is left out. The atoms described are any H, any hydroxyl's O, the nearest metal to any H on metal and, where electrons are trapped, the nearby metal or pair of metals whose spheres gain most s electrons in r²SCAN. Beside an H, those must also match the metals that hold the electrons in our DFT code. If that leaves no O or no metal, the most changed one is added, which is that within 4 Å whose 1s level the defect moves most, up or down. In, Ga and Zn count as bonded to O within 2.65, 2.35 and 2.5 Å, and to H within 2.45, 2.2 and 2.25, and H to O within 1.3.", "film's_making": "The film is modelled by 7 cubic, periodic and stoichiometric cells of 162 atoms, with no surface and no hydrogen of their own. A learned potential cooled each from a melt, at 10 K/ps from 1,900 to 700 K, at no pressure. 5 more of this film's cells were dropped for beginning to crystallise. r²SCAN relaxed the cells to zero pressure, though a cube keeps a shear stress of about 1 GPa, and aged them: it put a vacancy (neutral, and +2) or a proton at each O, or a hydride beside each metal atom, relaxed, undid that and relaxed again, and kept any form that was over 0.04 eV lower with no O–O or metal–metal bond. A wider search can still find lower ones. A sputtered or ALD film isn't made so, and its structure may differ.", "known_errors": "Against PySCF's r²SCAN with all electrons in 11 small molecules, the gradients at In, Ga and Zn were on average 10 to 12% too small with the usual potentials, and 2 to 4% with semicore ones, which free the next s and p shells. With either they were about 4% too small at O, and 3% too large at H. In four cells of amorphous InGaZnO₄, semicore potentials raised In's by 10%, Ga's by 9% and Zn's by 4%. No value here is corrected for that. In five defects' cells with the usual potentials, a cutoff of 600 eV or four k-points moved an element's in r²SCAN by under 1% on average. No larger cell was tried, and no second code has repeated a film.", "lab_check": "Against seven measured couplings of Zn, Ga and O in crystalline oxides and hydroxides, r²SCAN's median miss was 20%, which misses our bar of 15%, LAK's 20% and HSE06's 18%. r²SCAN's were 20 to 26% too small at three Ga, 43% at the one Zn, and up to 17% too large at three O. With semicore potentials, which we tried afterwards, its median miss was 18%. We found none at In or H, or in a film.", "series": "Quadrupole couplings: added H atoms in amorphous In–Zn oxide (In:Zn = 1:1)", "cell": {"name": "cell 5, site 97", "atoms_with_no_defect": "In36 Zn36 O90", "side_Å": 12.79, "film's_density_g/cm³": 6.32}, "charge": "−1", "hydrogen_is": "H on metal", "atoms_within_4_Å_of_the_defect_or_described_below,_by_their_numbers_in_this_cell,_xyz_in_Å": "H 162: 0.00 0.00 0.00; In 18: 1.19 -0.62 -1.32; In 23: -1.71 -0.98 -0.05; O 161: 0.52 -2.39 -0.29; O 135: -2.10 1.35 -0.41; O 97: 0.26 1.04 -2.34; O 84: 1.12 2.20 0.86; In 11: -0.30 2.48 -0.87; O 142: -1.31 -1.25 1.97; O 123: 2.91 0.54 -0.95; O 122: -1.92 -1.08 -2.25; O 154: 1.73 -0.91 2.51; In 16: 0.59 -2.60 1.82; In 6: 2.03 1.17 2.55; Zn 58: -1.50 0.29 3.18; O 81: 1.34 -1.78 -3.09; In 0: 2.92 2.60 -0.33; O 78: -2.49 -3.02 -0.32; O 121: 0.25 1.01 3.84; O 106: -3.91 -0.60 -0.45", "about_this_form": ["This form came from a search for H on metal, which usually isn't the lowest at this charge: in r²SCAN a hydroxyl beside a metal–metal bond is often lower."], "nuclei": [{"nucleus": "²H of atom 162", "is": "an H on metal", "neighbours_(and_how_many_O_each_metal_has)": "In at 1.88 Å (4 O), In at 1.98 Å (5 O); nearest O at 2.46 and 2.53 Å", "C_Q_MHz": {"r²SCAN": 0.036, "LAK": 0.038, "HSE06": 0.038}, "η": {"r²SCAN": 0.59, "LAK": 0.59, "HSE06": 0.6}}, {"nucleus": "¹⁷O of atom 161", "is": "the most changed O within 4 Å", "neighbours_(and_how_many_O_each_metal_has)": "In at 2.11 Å (5 O), In at 2.12 Å (6 O), In at 2.15 Å (4 O)", "from_the_defect_Å": 2.46, "in_the_perfect_film": "In at 2.09 Å (4 O), In at 2.20 Å (6 O), In at 2.30 Å (6 O), In at 2.33 Å (6 O)", "moved_from_there_Å": 0.41, "in_the_perfect_film_in_r²SCAN": {"C_Q_MHz": -3.35, "η": 0.07}, "C_Q_MHz": {"r²SCAN": 3.68, "LAK": 3.33, "HSE06": 3.93}, "η": {"r²SCAN": 0.39, "LAK": 0.36, "HSE06": 0.39}}, {"nucleus": "¹¹⁵In of atom 18", "is": "the nearest metal to an H on metal", "neighbours": "O at 2.11, 2.12, 2.15 and 2.15 Å; H at 1.88 Å; nearest metal In at 3.19 Å", "from_the_defect_Å": 1.88, "in_the_perfect_film": "O at 2.06, 2.08, 2.09 and 2.09 Å; nearest metal Zn at 3.18 Å", "moved_from_there_Å": 0.22, "in_the_perfect_film_in_r²SCAN": {"C_Q_MHz": -207, "η": 0.58}, "C_Q_MHz": {"r²SCAN": 185, "LAK": 184, "HSE06": 194}, "η": {"r²SCAN": 0.13, "LAK": 0.15, "HSE06": 0.11}}], "other_atoms_within_4_Å": {"columns": "the atom (and its neighbours), its distance from the defect in Å, C_Q in MHz in the perfect film in r²SCAN, the same here in r²SCAN, LAK and HSE06, and η here in r²SCAN", "rows": ["In 23 (5 O and 1 H, was 6 O) 1.98 -213 236 235 248 0.70", "O 135 (In4) 2.53 -1.54 2.11 -2.05 2.25 0.97", "O 97 (In2Zn2) 2.57 3.77 2.86 2.70 2.99 0.58", "O 84 (In4) 2.62 -2.39 -2.47 -2.32 -2.61 0.68", "In 11 (6 O) 2.65 -99 -91 -90 -96 0.75", "O 142 (In2Zn2) 2.68 2.53 2.74 2.46 2.92 0.50", "O 123 (In3Zn) 3.11 -3.43 -2.88 -2.73 -3.05 0.55", "O 122 (In4) 3.15 -1.93 -1.97 -1.90 -2.09 0.50", "O 154 (In2Zn2) 3.18 -3.47 3.39 3.14 3.59 0.96", "In 16 (6 O) 3.23 199 229 229 239 0.31", "In 6 (6 O) 3.46 153 156 155 164 0.52", "Zn 58 (4 O) 3.53 18.2 18.1 18.6 18.3 0.83", "O 81 (In3Zn) 3.81 2.86 3.09 2.88 3.25 0.32", "In 0 (6 O) 3.92 -80 -80 -80 -85 0.91", "O 78 (In3, was In4) 3.93 2.66 3.23 2.92 3.47 0.71", "O 121 (In2Zn2) 3.98 1.26 1.35 1.24 1.47 0.42", "O 106 (In3Zn) 3.99 -2.27 -2.45 -2.36 -2.47 0.21"]}, "run_times": ["r²SCAN ground state, with core levels and field gradients, in VASP, 2 runs (162 to 163 atoms): 476 to 1,143 s each on 16 vCPUs (AMD EPYC).", "LAK ground state, with core levels and field gradients, in VASP (163 atoms): 697 s on 16 vCPUs (Intel Xeon).", "HSE06 ground state, with core levels and field gradients, in VASP (163 atoms): 2,011 s on 16 vCPUs (AMD EPYC)."]}